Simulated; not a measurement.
{"formula": "Ca5(PO4)3F", "space_group": "P6_3/m", "property": "relaxed structure and ground state", "method": {"name": "revPBE+D3", "program": "dft", "in_general": "The crystal is relaxed with density functional theory in a plane-wave PAW code, using revPBE+D3, with spin. That is revPBE, a GGA functional, with the D3(BJ) correction for dispersion forces. DFT starts from a learned potential's guess (PET-MAD or PET-OMat) where that lies near the starting structure, and from the starting structure too where the guess goes far. A few collinear magnetic orders are tried wherever a moment survives, and the relaxation keeps the starting symmetry unless such an order lowers it. All this is at 0 K, for perfectly ordered crystals, without zero-point energy, spin–orbit coupling or a Hubbard U."}, "values": {"volume_Å3_per_atom": 12.55, "density_g_per_cm3": 3.18, "formation_energy_eV_per_atom": -3.01, "band_gap_eV": 5.85, "least_direct_gap_eV": 5.9, "magnetic_order": "none"}, "structure": {"cell": {"a": 9.411, "c": 6.872}, "sites": [["Ca", "4f", "1/3", "2/3", 0.0007], ["Ca", "6h", 0.0043, 0.2473, 0.25], ["P", "6h", 0.399, 0.3694, 0.25], ["O", "6h", 0.1587, 0.6726, 0.25], ["O", "6h", 0.5321, 0.1225, 0.25], ["O", "12i", 0.0853, 0.3415, 0.5682], ["F", "2a", 0, 0, 0.25]], "relaxed_in": "revPBE+D3", "starting_structure": "a measured one from the Crystallography Open Database", "before_relaxation": {"space_group": "P6_3/m", "cell": {"a": 9.372, "c": 6.883}, "sites": [["Ca", "4f", "1/3", "2/3", 0.0011], ["Ca", "6h", 0.0071, 0.249, 0.25], ["P", "6h", 0.3984, 0.369, 0.25], ["O", "6h", 0.1575, 0.6731, 0.25], ["O", "6h", 0.5335, 0.1211, 0.25], ["O", "12i", 0.084, 0.3411, 0.5708], ["F", "2a", 0, 0, 0.25]]}}, "measured": ["Measured at an unlisted temperature: a = 9.372 Å and c = 6.883 Å (source paper unknown; COD 2104755). The relaxed volume is 0.7% larger. In the measured cell, the relaxed fractional coordinates put every atom within 0.03 Å of its measured place."], "notes_on_the_results": {"notes": ["Relaxed Ca₅(PO₄)₃F: space group P6_3/m, 42 atoms in the primitive cell, 12.55 Å³ per atom, 3.18 g/cm³", "Neighbours: Ca1 has 9 O (3 at 2.39, 3 at 2.45 and 3 at 2.81 Å). Ca2 has 1 F at 2.31 Å and 6 O at 2.34 to 2.73 Å [distorted CaFO₆ pentagonal bipyramid]. P has 4 O (3 at 1.55 and 1 at 1.56 Å). O1 and O3 have 1 P at 1.55 Å and 3 Ca (2 at 2.34 to 2.48 and 1 at 2.73 to 2.81 Å). O2 has 1 P at 1.56 Å and 3 Ca (1 at 2.36 and 2 at 2.45 Å). F has 3 Ca at 2.31 Å. The shortest Ca–Ca distance is 3.43 Å.", "Formation energy: −3.010 eV per atom, from fcc Ca (space group Fm-3m), black P (space group Cmce; measured enthalpies start from red P or else from white P, which lies higher), O₂ molecules and F₂ molecules.", "Magnetism: no moments survive from a start with parallel spins.", "Band gap (revPBE+D3): 5.85 eV, indirect, from a point near k = (0.16, 0.16, 0) to Γ. At their nearest, the two edges' k-points lie 0.21 Å⁻¹ apart. The least direct gap is 5.90 eV, at Γ. Here k is in the reciprocal axes of the conventional cell."]}, "run_times": {"this_calculation": ["The learned potential PET-MAD, first guess at the structure, which DFT may not use (42 atoms): 18 s on 4 vCPUs (Intel Xeon).", "revPBE+D3 single point (42 atoms, 36 k-points, spin-polarised): 25 s on 4 vCPUs (AMD EPYC).", "revPBE+D3 single point (42 atoms, 96 k-points): 7 s on 16 vCPUs (AMD EPYC).", "revPBE+D3 relaxation (42 atoms, 36 k-points, 6 steps): 9 s on 16 vCPUs (AMD EPYC).", "revPBE+D3 single point with band energies, 2 runs (42 atoms, 36 k-points): 13 s (bands at 17 k-points) and 16 s (bands at 49 k-points) on 16 vCPUs (AMD EPYC).", "s-dftd3, D3 dispersion energies at several volumes (42 atoms): 1 s on 4 vCPUs (Intel Xeon).", "Together these used 15 vCPU-minutes."]}}